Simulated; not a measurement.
{"formula": "Hf2AuSb3", "space_group": "P-4m2", "property": "relaxed structure and formation energy", "method": {"name": "r²SCAN", "program": "dft", "known_error": "On compounds other than oxides and halides in our tests, it missed measured formation enthalpies by 0.06 eV per atom and volumes by 1.6% on average. Its competing phases and elements may have used any of our builds. Put on one zero, their energies agreed within 0.13 meV per atom in nine of ten, but about one magnetic run in fifty ended in another state."}, "notes": ["A learned potential took the relaxation's first steps, and DFT finished it. No distortion of lower symmetry was looked for, except any that an order of spins or orbitals brings, so the crystal may be unstable against one.", "The values with spin–orbit coupling rest on a further run, with no atom moved. All the others leave it out.", "The hull is built from a list of measured and predicted phases of these elements, in the same method. Most of those were relaxed by a learned potential and then loosely by DFT, which in a few left the potential's cell as it was.", "In our tests the cohesive energies of 22 transition metals missed by 0.4 eV per atom on average, and a compound carries its elements' errors in proportion.", "The states at the Fermi level are averaged over about 0.1 eV.", "A label such as Sb1 counts that element's sites, in the structure's order.", "The formation energy is relative to hcp Hf, fcc Au and rhombohedral Sb.", "Our list of phases has no other structure of this formula, so none was compared."], "values": {"formation_energy_eV_per_atom": -0.473, "energy_above_hull_meV_per_atom": 29, "cohesive_energy_eV_per_atom": 4.44, "band_gap_eV": 0.0, "states_at_fermi_level_per_eV_per_atom": 0.47, "unenhanced_sommerfeld_coefficient_mJ_per_K2_per_mol_of_atoms": 1.11, "density_g_per_cm3": 11.22, "volume_Å3_per_atom": 22.68, "magnetic_order": "none", "formation_energy_with_spin_orbit_eV_per_atom": -0.474, "band_gap_with_spin_orbit_eV": 0.0, "states_at_fermi_level_with_spin_orbit_per_eV_per_atom": 0.51, "dimensions_of_bonding": 3, "is_polar": false, "nearest_neighbours_Å": {"Au–Sb": 2.82, "Hf–Sb": 2.97}, "neighbours": {"Hf": "7 Sb (4 at 2.97, 2 at 3.04 and 1 at 3.05 Å) and 2 Au at 3.04 Å", "Au": "4 Sb at 2.82 Å and 4 Hf at 3.04 Å", "Sb1": "4 Au at 2.82 Å and 4 Hf at 3.04 Å", "Sb2": "5 Hf (4 at 2.97 and 1 at 3.05 Å) and 4 Sb at 3.52 Å"}, "shortest_distances_of_other_pairs_Å": {"Hf–Hf": 3.98, "Au–Au": 3.98}, "lowest_mixture_of_other_formulas": [{"formula": "HfSb2", "space_group": "Pnnm", "share_of_atoms": 0.75, "formation_energy_eV_per_atom": -0.47, "structure_is_from": "the Materials Project"}, {"formula": "HfAu2", "space_group": "I4/mmm", "share_of_atoms": 0.25, "formation_energy_eV_per_atom": -0.596, "structure_is_from": "the Materials Project"}], "energy_above_that_mixture_meV_per_atom": 29}, "structure": {"cell": {"a": 3.983, "c": 8.576}, "sites": [["Hf", "2g", 0, 0.5, 0.2681], ["Au", "1a", 0, 0, 0], ["Sb", "1b", 0.5, 0.5, 0], ["Sb", "2g", 0, 0.5, 0.6232]], "relaxed_in": "r²SCAN", "before_relaxation": {"source": "a calculated one, made by putting other elements into a structure from the Materials Project or the Crystallography Open Database and relaxing it with the learned potential PET-OMat", "space_group": "P-4m2", "cell": {"a": 3.982, "c": 8.645}, "sites": [["Hf", "2g", 0, 0.5, 0.2659], ["Au", "1a", 0, 0, 0], ["Sb", "1b", 0.5, 0.5, 0], ["Sb", "2g", 0, 0.5, 0.617]]}}, "notes_on_the_results": {"notes": ["No lower state came from starting with parallel or opposed spins."]}, "run_times": {"relaxation_and_ground_state": ["r²SCAN single point, 11 runs: from 9 s (6 atoms, 256 k-points, spin-polarised, light settings) to 1.7 min (12 atoms, 128 k-points, spin-polarised, light settings) on 4 vCPUs, summing to 6.0 min.", "r²SCAN relaxation (6 atoms, 294 k-points, 5 steps): 14 s on 4 vCPUs (Intel Xeon 6975P-C).", "r²SCAN relaxation (6 atoms, 648 k-points, 4 steps): 14 s on 16 vCPUs (Intel Xeon).", "r²SCAN single point with band energies (6 atoms, 300 k-points, bands at 160 k-points): 18 s on 4 vCPUs (AMD EPYC).", "r²SCAN single point with density of states (6 atoms, 128 k-points, 1,024-point k-mesh for the density of states): 11 s on 16 vCPUs (AMD EPYC).", "r²SCAN+SOC single point with density of states (6 atoms, 128 k-points, 1,024-point k-mesh for the density of states): 15 s on 16 vCPUs (AMD EPYC).", "Together these used 37 vCPU-minutes."]}}